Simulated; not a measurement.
{"formula": "TaNb2Ir", "space_group": "P4_2/mmc", "property": "optical response and colour of a metal", "method": {"name": "r²SCAN", "program": "dft", "known_error": "In our tests on 21 metals, its reflectance near 633 nm missed the measured one by 4 percentage points in the median, but by 19 to 28 in copper, TiN and AuAl₂, and in an earlier test by 38 in VN."}, "notes": ["The spectrum is that of independent particles, without local fields or spin–orbit coupling. The free electrons' damping isn't calculated, but taken as 0.1 eV. The transitions between bands are smeared by 0.1 eV, and their lifetimes, which would smooth peaks and dips, are left out.", "A reflectance is a flat surface's at normal incidence, and the colour is that of its mirror reflection in daylight. They and ε are means over polarisations. The film is free-standing and has that mean ε, and the sunlight is AM1.5G. The sphere is far smaller than the wavelength, and a value for a range is a mean over photon energy.", "The lowest plasmon is taken as the first energy at which ε₁ rises through zero with an ε₂ under 2, or under 5 if that zero is sharp. The strongest peak of energy loss can lie far higher. Over 8 eV ε₁ often grazes zero, so the plasmon can be many eV wide, and another zero could have counted. Its energy hasn't been tested against measurement."], "values": {"unscreened_plasma_energy_of_free_electrons_eV": 4.06, "polarisation_of_plasmon_and_onset": "none, as they are those of the mean ε", "lowest_plasmon_eV": 16.23, "interband_onset_eV": null, "reflectance_percent": {"450 nm": 64, "550 nm": 63, "633 nm": 64, "650 nm": 65}, "permittivity_at_633_nm": {"ε1": -2.0, "ε2": 38}, "interband_ε2": {"0.5 eV": 75, "0.75 eV": 71, "1 eV": 61, "1.25 eV": 42, "1.5 eV": 42, "2 eV": 37, "3 eV": 20, "5 eV": 12}, "plasmonic_quality_−ε1/ε2_at_633_nm": 0.05, "colour_CIELAB": {"L*": 84, "a*": 0, "b*": 0, "C*": 0}, "sunlight_absorbed_by_an_opaque_piece_percent": 35, "daylight_through_a_10_nm_film_percent": 11, "width_of_hyperbolic_range_eV": 0.0, "absorption_of_a_small_sphere_in_water_um2_per_um3": {"400 to 700 nm": 9.3, "700 to 1350 nm": 3.0}, "mean_interband_ε2_from_800_to_2500_nm": 58}, "structure": {"cell": {"a": 5.13, "c": 5.181}, "sites": [["Ta", "2e", 0, 0, 0.25], ["Nb", "4k", 0.2492, 0.5, 0.5], ["Ir", "2c", 0, 0.5, 0]], "relaxed_in": "r²SCAN", "starting_structure": "a calculated one from the Open Quantum Materials Database"}, "ground_state": {"method": "r²SCAN", "program": "dft", "energy_above_hull_meV_per_atom": 0, "magnetic_order": "none"}, "notes_on_the_results": {"notes": ["The mean ε₁ first rises through zero at 0.48 eV, but with an ε₂ of 88 that is too damped to count as a plasmon. The lowest zero that is sharp, or has little loss, is the plasmon at 16.23 eV.", "The mean ε₂ of the transitions between bands is already over 1 at 0.3 eV, the lowest energy that is looked at, so no onset is given. A clear window, in which it stays under 1 just above the plasmon, is looked for only where the plasmon lies under 5 eV.", "The absorption of a small sphere of it in water has no strong, clear peak between 0.5 and 5 eV, but rises to 41 μm² per μm³ by 5 eV. The sphere's plasmon needs ε₁ near −3.5 and a small ε₂.", "From 4.82 eV to 5.21 eV, ε₁ is negative for one polarisation and positive for another, and that is the widest of several such stretches. But to count as hyperbolic it has to be larger in size than ε₂ in both, and no such range is 0.05 eV wide. Within that stretch it comes nearest at 5.11 eV, where ε is −1.4 + 12i across c and 1.4 + 12i along c."]}, "run_times": {"this_property": ["r²SCAN single point with independent-particle optics (8 atoms, 432 k-points, 139 bands, k·p interpolation between the k-points): 79 s on 4 vCPUs (AMD EPYC)."]}}